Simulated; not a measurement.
{"formula": "BaO2", "space_group": "I4/mmm", "property": "Bader charges", "method": {"name": "r²SCAN, with Bader's analysis of the density", "program": "our DFT code", "known_error": "In our tests on over 100 crystals, our DFT code's and VASP's mean charges of an element differed by 0.01 e in the median, and by about 0.3 e at most, in perchlorates, where our DFT code's match a calculation with all the electrons."}, "notes": ["A Bader charge is not an oxidation state: in a salt it's usually smaller, and in an alloy it also counts how the atoms share the space.", "Our own script averages the atoms' charges, and gives any maximum of the density on a bond between two like atoms of a non-metal or metalloid to those atoms.", "The remaining notes are on the crystal's structure and ground state.", "The gap in r²SCAN is typically 20 to 30% too narrow, by our tests."], "caution": "The crystal's structure or ground state is in some doubt; see the notes after the results.", "structure": {"cell": {"a": 3.81, "c": 6.858}, "sites": [["Ba", "2a", 0, 0, 0], ["O", "4e", 0, 0, 0.3921]], "relaxed_in": "r²SCAN", "starting_structure": "a measured one from the Crystallography Open Database"}, "values": {"mean_charges_e": {"Ba": 1.61, "O": -0.8}, "mean_basin_volumes_Å3": {"Ba": 22.6, "O": 13.6}}, "ground_state": {"method": "r²SCAN", "program": "our DFT code", "energy_above_hull_meV_per_atom": 0, "magnetic_order": "none"}, "notes_on_the_results": {"notes": ["The remaining notes are on the crystal's structure and ground state.", "Learned potentials relaxed some other structures of this formula and put them higher, and DFT didn't calculate them, so one may still be lower."]}, "run_times": {"this_property": ["Our DFT code, r²SCAN single point with Bader charges (3 atoms, 800 k-points): 2 s on 4 vCPUs (AMD EPYC)."]}}